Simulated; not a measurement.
{"material": "Fm-3m TiC(100) on P2₁2₁2 Pd₇Se₄(010)", "family": "joints between two conductors", "design": {"substrate": "Pd7Se4", "film": "TiC", "fit": 1}, "method": "One abrupt interface between two stoichiometric slabs in vacuum, at 0 K, with the film strained to the substrate. Indices are on the axes of each space group's standard setting. Each crystal was relaxed beforehand in r²SCAN+rVV10 in VASP. The learned potential PET-MAD ranked its faces and endings, and with D3 chose the arrangement, and but for magnetic metals and some other magnets set the film's thinning and inner displacements and each slab's far face, which DFT holds as they are. r²SCAN+rVV10 in our DFT code (PAW, 480 eV, dipole correction) relaxed up to 6 Å on each side of the interface, and the same atoms of each slab alone, for up to three pairs of endings. The values are those of the pair with the highest work of separation less the cost of its two cuts, which is the potential's less what the bare slabs gain in DFT.", "check_against_measurements": {"summary": "The works were compared with published values for 30 pairs. The 6 pairs of solid elements, whose values rest on estimated surface energies, were 0.27 J/m² off (root mean square), but the 24 of a metal on a carbide, nitride or boride, mostly measured as liquid drops and then raised by 28% (the median by which the solid metals' calculated surface energies exceed their liquids' measured surface tensions), were 1.3 J/m² too high on average, and their differences hardly beat predicting none (1.15 against 1.26 J/m²). The work functions of 41 faces, nearly all of elements, were 0.31 eV off, and 0.11 eV too low on average. Works between other compounds, and the distance, are unchecked. About a fifth of the library was added after this comparison: most of its magnets, ordered alloys and semimetals, every crystal of over 24 atoms, and those with Pr, Nd or a noble gas.", "properties": {"work of separation": {"bar": "missed, with an error in a change of 1.18 J/m², against a bar of 0.45 and 1.44 for predicting no change", "least_change_taken_as_resolved": "1.45 J/m²"}, "contact potential": {"bar": "missed, with an error in a change of 0.41 eV, against a bar of 0.30 and 0.82 for predicting no change", "least_change_taken_as_resolved": "0.45 eV"}}}, "warnings": ["Nothing tests whether the two crystals would react, or whether this interface could be grown. Other faces, endings or oxygen contents can give very different values."], "caution": "Some of these results are doubtful; see the notes after them.", "substrate": {"formula": "Pd7Se4", "space_group": "P2_12_12", "lattice_lengths_A": [6.988, 10.298, 5.315], "face": "(010)", "cells_in_the_ending": 1, "outer_planes_before_relaxing": "Pd, Pd at 0.5 Å, PdSe₂ at 1.4 Å, Pd at 2.2 Å", "bare_work_function_eV": 5.0}, "film": {"formula": "TiC", "space_group": "Fm-3m", "lattice_lengths_A": [4.326, 4.326, 4.326], "face": "(100)", "cells_in_the_ending": 1, "outer_planes_before_relaxing": "TiC, TiC at 2.2 Å", "note": "The lattice lengths are the unstrained crystal's, and the bare levels the strained film's.", "bare_work_function_eV": 4.59}, "fit": "12 cells of TiC(100) on 3 of Pd₇Se₄(010), with [010] along [101], in 111.4 Å² and 243 atoms; the film is strained by +3.5% and −4.2% in the plane and +0.3% along its normal", "values": {"work_of_separation_J_per_m2": 1.9, "shortest_distance_across_A": 2.0, "contact_potential_eV": -0.41}, "standard_errors": {}, "definitions": {"work_of_separation_J_per_m2": "The energy to part the interface into two relaxed slabs, with the film still strained.", "shortest_distance_across_A": "The shortest distance between an atom of the substrate and one of the film.", "contact_potential_eV": "The film's work function less the substrate's, on the bare faces that join."}, "search": ["the learned potential PET-MAD, with D3's dispersion, relaxed 32 placings of 2 pairs of endings, and has a work of separation of 2.14 J/m² for this one", "Pd₇Se₄ ends, before relaxing and in one cell of its face, in Pd, Pd at 0.5 Å, PdSe₂ at 1.4 Å, Pd at 2.2 Å", "TiC ends, before relaxing and in one cell of its face, in TiC, TiC at 2.2 Å"], "other_endings": ["in the same DFT with Pd₇Se₄ ending in PdSe, PdSe at 0.6 Å, Pd at 1.5 Å, Pd at 2.0 Å, which ranks 0.63 J/m² behind: contact potential −0.63 eV and work of separation 1.30 J/m² (its joined cell's furthest atom, of Pd, moved 1.52 Å; less sure, for a rearranged joined cell)"], "bonding": "shortest distance across 2.00 Å (C–Pd, the film's atom first); contacts within 1.17 times their covalent radii and 0.7 Å of both atoms' shortest: C–Pd 8.1 per nm² at 2.00–2.10 Å, Ti–Pd 1.8 per nm² at 2.74–2.75 Å, Ti–Se 1.8 per nm² at 3.21–3.24 Å", "structure": {"cell_A": [[5.315, 6.988, 0.0], [-10.63, 6.988, 0.0], [0.0, 0.0, 40.32]], "symbols": "Se Pd Pd Se Pd Pd Pd Se Se Pd Pd Se Pd Pd Se Pd Pd Pd Se Se Pd Pd Se Pd Pd Se Pd Pd Pd Se Se Pd Pd Se Pd Pd Se Pd Pd Pd Se Se Pd Pd Se Pd Pd Se Pd Pd Pd Se Se Pd Pd Se Pd Pd Se Pd Pd Pd Se Se Pd Pd Se Pd Pd Se Pd Pd Pd Se Se Pd Pd Se Pd Pd Se Pd Pd Pd Se Se Pd Pd Se Pd Pd Se Pd Pd Pd Se Se Pd Pd Ti C Ti C Ti C Ti C Ti C Ti C Ti C Ti C Ti C Ti C Ti C Ti C Ti C Ti C Ti C Ti C Ti C Ti C Ti C Ti C Ti C Ti C Ti C Ti C Ti C Ti C Ti C Ti C Ti C Ti C Ti C Ti C Ti C Ti C Ti C Ti C Ti C Ti C Ti C Ti C Ti C Ti C Ti C Ti C Ti C Ti C Ti C Ti C Ti C Ti C Ti C Ti C Ti C Ti C Ti C Ti C Ti C Ti C Ti C Ti C Ti C Ti C Ti C Ti C Ti C Ti C Ti C Ti C Ti C Ti C Ti C Ti C", "substrate_atoms": 99, "positions_from_the_learned_potential_A": [[-4.24, 9.26, 6.64], [-2.64, 11.07, 6.98], [-2.66, 7.6, 7.37], [-6.29, 5.83, 7.24], [-0.75, 9.52, 8.2], [-4.58, 11.8, 8.69], [-0.95, 6.97, 9.56], [-3.59, 6.95, 9.55], [-2.62, 10.47, 9.5], [-4.49, 9.14, 10.41], [-6.18, 4.38, 10.9], [-0.98, 8.21, 11.8], [-7.94, 6.38, 11.86], [-2.69, 9.88, 12.35], [-4.34, 11.7, 12.42], [-4.45, 7.87, 13.32], [-6.11, 5.67, 13.83], [-4.38, 10.48, 14.68], [-1.75, 10.48, 14.68], [-2.66, 6.99, 14.68], [-0.79, 8.31, 15.54], [-4.45, 13.09, 16.05], [-4.28, 9.21, 16.89], [-2.74, 11.1, 17.03], [-2.61, 7.43, 17.45], [-6.36, 5.77, 17.44], [-0.91, 9.61, 18.42], [-4.58, 11.99, 19.19], [-0.61, 7.02, 19.37], [-4.12, 7.14, 19.46], [-2.59, 10.69, 19.84], [-2.51, 8.41, 20.82], [-5.91, 4.7, 20.93], [1.07, 2.27, 6.64], [2.68, 4.08, 6.98], [-7.97, 7.6, 7.37], [4.34, 5.83, 7.24], [-6.07, 9.52, 8.2], [0.73, 4.81, 8.69], [-6.27, 6.97, 9.56], [-8.91, 6.95, 9.55], [-7.94, 10.47, 9.5], [0.82, 2.16, 10.41], [-6.18, 11.37, 10.9], [-6.29, 8.21, 11.8], [2.69, 6.38, 11.86], [-8.01, 9.88, 12.35], [0.98, 4.72, 12.42], [-9.77, 7.87, 13.32], [-6.11, 12.66, 13.83], [0.94, 3.49, 14.68], [-7.07, 10.48, 14.68], [-7.98, 6.99, 14.68], [-6.11, 8.31, 15.54], [0.89, 6.07, 16.05], [0.92, 2.32, 16.99], [2.69, 4.1, 16.95], [-7.95, 7.65, 17.54], [4.39, 5.81, 17.61], [-6.1, 9.61, 18.41], [0.89, 5.25, 20.81], [-6.3, 7.58, 20.76], [-8.7, 7.32, 19.85], [2.47, 3.92, 19.39], [0.99, 2.51, 20.76], [-6.28, 10.44, 20.94], [1.07, 9.26, 6.64], [-2.64, 4.08, 6.98], [2.66, 7.6, 7.37], [-0.97, 5.83, 7.24], [-0.75, 2.54, 8.2], [-4.58, 4.81, 8.69], [4.36, 6.97, 9.56], [1.72, 6.95, 9.55], [-2.62, 3.48, 9.5], [0.82, 9.14, 10.41], [-0.86, 4.38, 10.9], [-0.98, 1.22, 11.8], [-2.62, 6.38, 11.86], [-2.69, 2.89, 12.35], [-4.34, 4.72, 12.42], [0.86, 7.87, 13.32], [-0.79, 5.67, 13.83], [-4.38, 3.49, 14.68], [-1.75, 3.49, 14.68], [2.65, 6.99, 14.68], [-0.79, 1.32, 15.54], [-4.49, 6.05, 15.97], [0.96, 9.22, 16.93], [-2.66, 4.01, 16.9], [2.78, 7.66, 17.54], [-0.85, 5.48, 17.59], [-0.83, 2.86, 18.63], [-4.5, 4.78, 18.7], [3.83, 6.14, 20.79], [1.82, 7.34, 19.84], [-2.85, 3.39, 19.96], [0.36, 9.11, 20.83], [-2.56, 5.64, 20.82], [-9.02, 7.0, 33.58], [-7.24, 5.83, 33.68], [-7.25, 5.84, 31.49], [-9.02, 7.0, 31.51], [-9.02, 7.0, 29.34], [-7.24, 5.83, 29.35], [-7.24, 5.84, 27.2], [-9.02, 7.0, 27.2], [-9.03, 7.0, 25.09], [-7.25, 5.84, 25.04], [-7.33, 5.83, 22.98], [-9.04, 6.98, 22.93], [1.17, 2.92, 33.58], [-7.69, 8.74, 33.68], [-7.69, 8.75, 31.49], [1.17, 2.92, 31.51], [1.17, 2.92, 29.34], [-7.69, 8.74, 29.35], [-7.69, 8.75, 27.19], [1.17, 2.92, 27.18], [1.15, 2.92, 25.04], [-7.7, 8.74, 25.02], [-7.75, 8.7, 22.94], [1.15, 2.89, 22.85], [-6.36, 10.49, 33.58], [-4.59, 9.33, 33.68], [-4.59, 9.33, 31.49], [-6.36, 10.49, 31.51], [-6.36, 10.49, 29.34], [-4.59, 9.33, 29.35], [-4.59, 9.33, 27.19], [-6.36, 10.49, 27.19], [-6.36, 10.49, 25.03], [-4.58, 9.32, 25.02], [-4.54, 9.37, 22.95], [-6.34, 10.48, 22.93], [3.83, 6.42, 33.58], [-5.03, 12.24, 33.68], [-5.03, 12.24, 31.49], [3.83, 6.41, 31.51], [3.83, 6.42, 29.34], [-5.03, 12.24, 29.35], [-5.04, 12.24, 27.2], [3.82, 6.41, 27.17], [3.82, 6.41, 25.03], [-5.03, 12.24, 25.03], [-4.96, 12.25, 22.96], [3.84, 6.4, 22.84], [-1.93, 2.34, 33.58], [-0.16, 1.17, 33.68], [-0.16, 1.18, 31.49], [-1.93, 2.34, 31.51], [-1.93, 2.34, 29.34], [-0.16, 1.17, 29.35], [-0.17, 1.18, 27.19], [-1.93, 2.34, 27.18], [-1.94, 2.34, 25.05], [-0.17, 1.17, 25.02], [-0.18, 1.15, 22.96], [-1.93, 2.33, 22.89], [-2.37, 5.25, 33.58], [-0.6, 4.09, 33.68], [-0.6, 4.09, 31.49], [-2.37, 5.25, 31.51], [-2.37, 5.25, 29.34], [-0.6, 4.08, 29.35], [-0.6, 4.09, 27.19], [-2.37, 5.25, 27.17], [-2.37, 5.26, 25.03], [-0.61, 4.08, 25.0], [-0.64, 4.05, 22.93], [-2.35, 5.27, 22.86], [0.73, 5.83, 33.58], [2.5, 4.67, 33.68], [2.5, 4.67, 31.49], [0.73, 5.83, 31.51], [0.73, 5.83, 29.34], [2.5, 4.67, 29.35], [2.5, 4.67, 27.18], [0.73, 5.83, 27.17], [0.73, 5.84, 25.01], [2.49, 4.66, 25.0], [2.5, 4.64, 22.94], [0.72, 5.82, 22.84], [0.28, 8.75, 33.58], [2.06, 7.58, 33.68], [2.06, 7.58, 31.49], [0.28, 8.74, 31.51], [0.28, 8.75, 29.34], [2.06, 7.58, 29.35], [2.05, 7.58, 27.18], [0.29, 8.74, 27.17], [0.3, 8.75, 25.01], [2.06, 7.57, 24.99], [2.09, 7.6, 22.86], [0.31, 8.77, 22.87], [-5.47, 4.67, 33.58], [-3.7, 3.5, 33.68], [-3.7, 3.51, 31.49], [-5.47, 4.67, 31.51], [-5.47, 4.67, 29.34], [-3.7, 3.5, 29.35], [-3.7, 3.51, 27.19], [-5.47, 4.67, 27.18], [-5.47, 4.68, 25.03], [-3.69, 3.51, 25.0], [-3.64, 3.53, 22.9], [-5.47, 4.7, 22.91], [-5.92, 7.58, 33.58], [-4.14, 6.41, 33.68], [-4.14, 6.42, 31.49], [-5.92, 7.58, 31.51], [-5.92, 7.58, 29.34], [-4.14, 6.41, 29.35], [-4.14, 6.42, 27.18], [-5.92, 7.58, 27.18], [-5.93, 7.59, 25.03], [-4.15, 6.43, 25.0], [-4.18, 6.44, 22.93], [-5.93, 7.59, 22.84], [-2.82, 8.16, 33.58], [-1.04, 7.0, 33.68], [-1.04, 7.0, 31.49], [-2.82, 8.16, 31.51], [-2.82, 8.16, 29.34], [-1.04, 7.0, 29.35], [-1.04, 7.0, 27.18], [-2.81, 8.16, 27.18], [-2.8, 8.17, 25.03], [-1.03, 7.0, 24.98], [-1.01, 7.01, 22.89], [-2.8, 8.19, 22.87], [-3.26, 11.07, 33.58], [-1.49, 9.91, 33.68], [-1.49, 9.91, 31.49], [-3.26, 11.07, 31.51], [-3.26, 11.07, 29.34], [-1.49, 9.91, 29.35], [-1.48, 9.91, 27.19], [-3.26, 11.07, 27.2], [-3.26, 11.08, 25.09], [-1.48, 9.91, 25.03], [-1.51, 9.95, 22.96], [-3.27, 11.09, 22.94]], "relaxed_positions_A": [[-4.24, 9.26, 6.64], [-2.64, 11.07, 6.98], [-2.66, 7.6, 7.37], [-6.29, 5.83, 7.24], [-0.75, 9.52, 8.2], [-4.58, 11.8, 8.69], [-0.95, 6.97, 9.56], [-3.59, 6.95, 9.55], [-2.62, 10.47, 9.5], [-4.49, 9.14, 10.41], [-6.18, 4.38, 10.9], [-0.98, 8.21, 11.8], [-7.94, 6.38, 11.86], [-2.69, 9.88, 12.35], [-4.34, 11.7, 12.42], [-4.45, 7.87, 13.32], [-6.11, 5.67, 13.83], [-4.38, 10.48, 14.68], [-1.75, 10.48, 14.68], [-2.66, 6.99, 14.68], [-0.79, 8.31, 15.54], [-4.45, 13.11, 16.05], [-4.31, 9.24, 16.91], [-2.78, 11.11, 17.03], [-2.61, 7.5, 17.39], [-6.38, 5.75, 17.44], [-0.92, 9.69, 18.46], [-4.59, 11.94, 19.2], [-0.74, 7.07, 19.42], [-4.07, 7.14, 19.42], [-2.58, 10.67, 19.97], [-2.64, 8.37, 20.94], [-5.86, 4.72, 20.99], [1.07, 2.27, 6.64], [2.68, 4.08, 6.98], [-7.97, 7.6, 7.37], [4.34, 5.83, 7.24], [-6.07, 9.52, 8.2], [0.73, 4.81, 8.69], [-6.27, 6.97, 9.56], [-8.91, 6.95, 9.55], [-7.94, 10.47, 9.5], [0.82, 2.16, 10.41], [-6.18, 11.37, 10.9], [-6.29, 8.21, 11.8], [2.69, 6.38, 11.86], [-8.01, 9.88, 12.35], [0.98, 4.72, 12.42], [-9.77, 7.87, 13.32], [-6.11, 12.66, 13.83], [0.94, 3.49, 14.68], [-7.07, 10.48, 14.68], [-7.98, 6.99, 14.68], [-6.11, 8.31, 15.54], [0.92, 6.08, 16.08], [0.93, 2.33, 17.0], [2.72, 4.12, 16.97], [-7.94, 7.65, 17.54], [4.41, 5.83, 17.61], [-6.12, 9.62, 18.45], [0.81, 5.29, 20.87], [-6.23, 7.59, 20.84], [-8.62, 7.35, 19.89], [2.47, 3.99, 19.39], [1.06, 2.56, 20.84], [-6.33, 10.47, 20.99], [1.07, 9.26, 6.64], [-2.64, 4.08, 6.98], [2.66, 7.6, 7.37], [-0.97, 5.83, 7.24], [-0.75, 2.54, 8.2], [-4.58, 4.81, 8.69], [4.36, 6.97, 9.56], [1.72, 6.95, 9.55], [-2.62, 3.48, 9.5], [0.82, 9.14, 10.41], [-0.86, 4.38, 10.9], [-0.98, 1.22, 11.8], [-2.62, 6.38, 11.86], [-2.69, 2.89, 12.35], [-4.34, 4.72, 12.42], [0.86, 7.87, 13.32], [-0.79, 5.67, 13.83], [-4.38, 3.49, 14.68], [-1.75, 3.49, 14.68], [2.65, 6.99, 14.68], [-0.79, 1.32, 15.54], [-4.49, 6.06, 15.97], [0.95, 9.24, 16.94], [-2.67, 4.02, 16.93], [2.8, 7.69, 17.53], [-0.9, 5.57, 17.56], [-0.81, 2.9, 18.62], [-4.53, 4.8, 18.72], [3.61, 6.12, 20.83], [1.72, 7.34, 19.73], [-2.83, 3.45, 19.89], [0.47, 9.11, 20.88], [-2.61, 5.65, 20.91], [-9.05, 7.01, 33.64], [-7.28, 5.85, 33.74], [-7.28, 5.85, 31.55], [-9.05, 7.01, 31.57], [-9.05, 7.01, 29.4], [-7.28, 5.85, 29.41], [-7.27, 5.85, 27.25], [-9.05, 7.01, 27.25], [-9.06, 7.01, 25.13], [-7.28, 5.85, 25.1], [-7.35, 5.85, 23.02], [-9.07, 6.98, 22.96], [1.14, 2.94, 33.64], [-7.72, 8.76, 33.74], [-7.72, 8.76, 31.55], [1.14, 2.93, 31.57], [1.14, 2.94, 29.4], [-7.72, 8.76, 29.41], [-7.72, 8.76, 27.25], [1.14, 2.94, 27.23], [1.12, 2.93, 25.09], [-7.73, 8.75, 25.08], [-7.76, 8.72, 22.99], [1.11, 2.89, 22.9], [-6.39, 10.51, 33.64], [-4.62, 9.34, 33.74], [-4.62, 9.34, 31.55], [-6.39, 10.5, 31.57], [-6.39, 10.51, 29.4], [-4.62, 9.34, 29.41], [-4.62, 9.34, 27.25], [-6.4, 10.5, 27.24], [-6.4, 10.5, 25.1], [-4.62, 9.34, 25.09], [-4.6, 9.37, 23.02], [-6.38, 10.48, 22.99], [3.79, 6.43, 33.64], [-5.06, 12.25, 33.74], [-5.06, 12.26, 31.55], [3.79, 6.43, 31.57], [3.79, 6.43, 29.4], [-5.06, 12.25, 29.41], [-5.07, 12.25, 27.25], [3.79, 6.43, 27.23], [3.79, 6.42, 25.09], [-5.07, 12.25, 25.1], [-5.02, 12.26, 23.01], [3.81, 6.43, 22.88], [-1.96, 2.35, 33.64], [-0.19, 1.19, 33.74], [-0.19, 1.19, 31.55], [-1.96, 2.35, 31.57], [-1.96, 2.35, 29.4], [-0.19, 1.19, 29.41], [-0.2, 1.19, 27.25], [-1.96, 2.35, 27.24], [-1.97, 2.35, 25.11], [-0.2, 1.18, 25.08], [-0.21, 1.16, 22.99], [-1.96, 2.35, 22.93], [-2.41, 5.27, 33.64], [-0.63, 4.1, 33.74], [-0.63, 4.1, 31.55], [-2.41, 5.26, 31.57], [-2.41, 5.27, 29.4], [-0.63, 4.1, 29.41], [-0.63, 4.1, 27.24], [-2.4, 5.27, 27.23], [-2.4, 5.28, 25.09], [-0.64, 4.1, 25.06], [-0.67, 4.07, 22.96], [-2.4, 5.27, 22.94], [0.69, 5.85, 33.64], [2.47, 4.68, 33.74], [2.47, 4.69, 31.55], [0.69, 5.85, 31.57], [0.69, 5.85, 29.4], [2.47, 4.68, 29.41], [2.46, 4.68, 27.24], [0.7, 5.85, 27.23], [0.7, 5.84, 25.07], [2.46, 4.68, 25.06], [2.47, 4.65, 22.97], [0.69, 5.84, 22.9], [0.25, 8.76, 33.64], [2.02, 7.59, 33.74], [2.02, 7.6, 31.55], [0.25, 8.76, 31.57], [0.25, 8.76, 29.4], [2.02, 7.59, 29.41], [2.02, 7.59, 27.24], [0.26, 8.76, 27.23], [0.26, 8.77, 25.08], [2.02, 7.59, 25.05], [2.05, 7.61, 22.94], [0.27, 8.78, 22.92], [-5.51, 4.68, 33.64], [-3.73, 3.52, 33.74], [-3.74, 3.52, 31.55], [-5.51, 4.68, 31.57], [-5.51, 4.68, 29.4], [-3.73, 3.52, 29.41], [-3.73, 3.52, 27.24], [-5.5, 4.68, 27.25], [-5.51, 4.69, 25.1], [-3.73, 3.52, 25.08], [-3.69, 3.54, 22.98], [-5.5, 4.72, 22.98], [-5.95, 7.6, 33.64], [-4.18, 6.43, 33.74], [-4.18, 6.43, 31.55], [-5.95, 7.59, 31.57], [-5.95, 7.6, 29.4], [-4.18, 6.43, 29.41], [-4.17, 6.43, 27.24], [-5.95, 7.6, 27.24], [-5.96, 7.6, 25.11], [-4.18, 6.44, 25.07], [-4.2, 6.46, 22.99], [-5.96, 7.61, 22.91], [-2.85, 8.18, 33.64], [-1.08, 7.01, 33.74], [-1.08, 7.01, 31.55], [-2.85, 8.18, 31.57], [-2.85, 8.18, 29.4], [-1.08, 7.01, 29.41], [-1.07, 7.01, 27.24], [-2.84, 8.18, 27.24], [-2.84, 8.18, 25.1], [-1.06, 7.01, 25.06], [-1.05, 7.02, 22.95], [-2.83, 8.22, 22.98], [-3.29, 11.09, 33.64], [-1.52, 9.92, 33.74], [-1.52, 9.93, 31.55], [-3.29, 11.09, 31.57], [-3.29, 11.09, 29.4], [-1.52, 9.92, 29.41], [-1.51, 9.92, 27.25], [-3.29, 11.09, 27.25], [-3.29, 11.09, 25.14], [-1.51, 9.93, 25.09], [-1.54, 9.96, 23.01], [-3.31, 11.11, 22.98]], "largest_force_eV_per_A": 0.06}, "notes_on_the_results": {"warnings": ["The joined cell has rearranged, moving an atom of Pd in Pd₇Se₄ by 2.2 Å, and another search could end elsewhere.", "Alone, the slab of Pd₇Se₄ has rearranged, moving an atom of Pd by 2.9 Å. Its bare levels are that slab's, and the work is measured against it."]}, "run_times": ["structure search with the learned potential PET-MAD and D3 (243 atoms): 560 s on 16 vCPUs (AMD EPYC).", "r²SCAN+rVV10 relaxation of a slab in our DFT code, 5 runs (99 to 243 atoms): 93 to 1,194 s each on 16 vCPUs (AMD EPYC, Intel Xeon).", "r²SCAN+rVV10 single point of a slab in our DFT code, 2 runs (243 atoms): 500 to 634 s each on 60 vCPUs (AMD EPYC).", "r²SCAN+rVV10 single point of a slab in our DFT code, 3 runs (99 to 144 atoms): 180 to 376 s each on 16 vCPUs (Intel Xeon)."]}